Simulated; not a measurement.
{"formula": "C20H22Mo2N2O8", "space_group": "P-1", "property": "effective masses", "method": {"name": "r²SCAN+rVV10 without spin–orbit coupling or phonons, as the bare bands' conductivity masses, averaged over each edge's carriers at 300 K", "program": "The DFT code and BoltzTraP2 26.3.1"}, "notes": ["A carrier's mass is the harmonic mean over directions.", "The distance to the next band is the least at one k-point, among the states within 0.1 eV of the edge.", "A density-of-states mass gives the effective density of states at 300 K, and can lie under the conductivity mass where a band isn't parabolic.", "Values are capped at 50 mₑ. A heavier mass is only rough, and the interpolation's noise can make it far too light.", "Coordinates of k are in the reciprocal axes of the conventional cell."], "caution": "Some of these results are doubtful; see the notes after them.", "structure": {"cell": {"a": 7.475, "b": 8.306, "c": 9.578, "alpha": 99.14, "beta": 112.93, "gamma": 102.27}, "sites": [["N", "2i", 0.2499, 0.1902, 0.29], ["H", "2i", -0.0142, 0.118, 0.0838], ["H", "2i", 0.0445, 0.5047, 0.8284], ["H", "2i", 0.0824, 0.4577, 0.356], ["H", "2i", 0.1355, 0.2797, 0.9417], ["H", "2i", 0.2218, 0.5819, 0.273], ["H", "2i", 0.2991, 0.8633, 0.176], ["H", "2i", 0.2996, 0.5367, 0.6328], ["H", "2i", 0.3204, 0.4065, 0.8388], ["H", "2i", 0.3817, 0.7849, 0.035], ["H", "2i", 0.4028, 1.0032, 0.0837], ["H", "2i", 0.4745, 0.7239, 0.5146], ["Mo", "2i", 0.0605, 0.0714, 0.4388], ["C", "2i", 0.0579, 0.7108, 0.3671], ["C", "2i", 0.083, 0.552, 0.2891], ["C", "2i", 0.1454, 0.1935, 0.1412], ["C", "2i", 0.23, 0.287, 0.063], ["C", "2i", 0.3789, 0.0733, 0.7404], ["C", "2i", 0.4124, 0.8931, 0.1315], ["C", "2i", 0.4339, 0.3902, 0.1438], ["C", "2i", 0.446, 0.2842, 0.3661], ["C", "2i", 0.4646, 0.499, 0.9235], ["C", "2i", 0.4578, 0.6134, 0.7004], ["O", "2i", 0.0191, 0.2967, 0.5353], ["O", "2i", 0.1069, 0.8488, 0.3311], ["O", "2i", 0.2255, 0.9833, 0.7508], ["O", "2i", 0.3566, 0.1355, 0.6235]], "relaxed_in": "r²SCAN+rVV10", "starting_structure": "a measured one from the Crystallography Open Database"}, "values": {"electron_mass_mₑ": 7.2, "electron_masses_by_direction_mₑ": {"at 13° from c": 2.9, "at 13° from the normal to the ac plane": 18, "at 23° from the normal to the bc plane": "over 50"}, "electron_density_of_states_mass_mₑ": 8.3, "effective_density_of_conduction_states_at_300_K_per_cm3": 6e+20, "conduction_bottom_at": "zone-boundary point k = (0.5, 0, 0)", "distance_to_the_next_conduction_band_eV": 1.33, "hole_mass_mₑ": 34, "hole_masses_by_direction_mₑ": {"at 3° from [111]": 13, "at 14° from [1−10]": "over 50", "at 7° from [11−1]": "over 50"}, "hole_density_of_states_mass_mₑ": 17, "effective_density_of_valence_states_at_300_K_per_cm3": 1.7e+21, "valence_top_at": "zone-boundary point k = (−0.5, 0.5, 0.5)", "distance_to_the_next_valence_band_eV": 0.21}, "ground_state": {"method": "r²SCAN+rVV10", "program": "dft", "energy_above_hull_meV_per_atom": 191, "magnetic_order": "none"}, "notes_on_the_results": {"notes": ["Electrons, whose edge lies at the zone-boundary point k = (0.5, 0, 0): 2.92 mₑ at 13° from c, 17.9 at 13° from the normal to the ac plane and 61 at 23° from the normal to the bc plane, with a harmonic mean of 7.24. Their density-of-states mass, with all bands and valleys, is 8.29 mₑ. At the edge's own wavevector, the next band lies 1.48 eV higher. Among the states within 0.1 eV of the edge, that vertical distance falls to about 1.33 eV.", "Holes, whose edge lies at the zone-boundary point k = (−0.5, 0.5, 0.5): 13.1 mₑ at 3° from [111], 110 at 14° from [1−10] and 280 at 7° from [11−1], with a harmonic mean of 33.6. Their density-of-states mass, with all bands and valleys, is 16.8 mₑ. At the edge's own wavevector, the next band lies 0.24 eV lower. Among the states within 0.1 eV of the edge, that vertical distance falls to about 0.21 eV.", "The gap of these bands, 0.67 eV, is well under HSE06's with spin–orbit coupling, 1.22, so their edges may be other states than the real ones, or have other shapes.", "The remaining notes are on the crystal's structure and ground state.", "At its size, the gap in r²SCAN+rVV10 is typically 20 to 40% too narrow, by our tests, and can be under half the real one."], "on_the_method": {"known_error": "We have no test on bands as narrow as its electrons' and holes', whose masses depend strongly on the functional, and whose real carriers often hop as small polarons."}}, "run_times": {"this_property": ["r²SCAN+rVV10 single point with band energies, 4 runs (54 atoms, 48 k-points): from 19 s (bands at 61 k-points) to 65 s (bands at 320 k-points) on 16 vCPUs (AMD EPYC), summing to 3.0 min.", "BoltzTraP2, band interpolation and Boltzmann transport (54 atoms, 3 bands, 328 irreducible k-points): 3 s on 4 vCPUs (AMD EPYC).", "Together these used 48 vCPU-minutes."]}}